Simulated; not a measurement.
{"formula": "LaPdPtGe2", "space_group": "P4/nmm", "property": "relaxed structure and formation energy", "method": {"name": "r²SCAN", "program": "dft", "known_error": "On alloys and other crystals with few anions or none in our tests, it missed measured formation enthalpies by 0.05 eV per atom and volumes by 1.5% on average. Its competing phases and elements may have used any of our builds. Put on one zero, their energies agreed within 0.13 meV per atom in nine of ten, but about one magnetic run in fifty ended in another state."}, "notes": ["A learned potential took the relaxation's first steps, and DFT finished it. No distortion of lower symmetry was looked for, except any that an order of spins or orbitals brings, so the crystal may be unstable against one.", "The values with spin–orbit coupling rest on a further run, with no atom moved. All the others leave it out.", "The hull is built from a list of measured and predicted phases of these elements, in the same method. Most of those were relaxed by a learned potential and then loosely by DFT, which in a few left the potential's cell as it was.", "In our tests the cohesive energies of 22 transition metals missed by 0.4 eV per atom on average, and a compound carries its elements' errors in proportion.", "The states at the Fermi level are averaged over about 0.1 eV.", "A label such as Ge1 counts that element's sites, in the structure's order.", "The formation energy is relative to double hcp La, fcc Pd (ferromagnetic in r²SCAN, unlike the real metal; the moments lower that metal by about 10 meV per Pd atom), fcc Pt and diamond Ge.", "Our list of phases has no other structure of this formula, so none was compared."], "structure": {"origin_choice": 2, "cell": {"a": 4.413, "c": 9.993}, "sites": [["La", "2c", 0.25, 0.25, 0.2544], ["Pd", "2a", 0.75, 0.25, 0], ["Pt", "2c", 0.25, 0.25, 0.621], ["Ge", "2b", 0.75, 0.25, 0.5], ["Ge", "2c", 0.25, 0.25, 0.8715]], "relaxed_in": "r²SCAN", "before_relaxation": {"source": "a guess, made by putting other elements into a known structure and scaling its cell", "space_group": "P4/nmm", "origin_choice": 2, "cell": {"a": 4.443, "c": 10.132}, "sites": [["La", "2c", 0.25, 0.25, 0.2531], ["Pd", "2a", 0.75, 0.25, 0], ["Pt", "2c", 0.25, 0.25, 0.6238], ["Ge", "2b", 0.75, 0.25, 0.5], ["Ge", "2c", 0.25, 0.25, 0.8712]]}}, "values": {"formation_energy_eV_per_atom": -0.992, "energy_above_hull_meV_per_atom": 0, "cohesive_energy_eV_per_atom": 5.29, "band_gap_eV": 0.0, "states_at_fermi_level_per_eV_per_atom": 0.5, "unenhanced_sommerfeld_coefficient_mJ_per_K2_per_mol_of_atoms": 1.17, "density_g_per_cm3": 9.99, "volume_Å3_per_atom": 19.46, "magnetic_order": "none", "formation_energy_with_spin_orbit_eV_per_atom": -0.986, "band_gap_with_spin_orbit_eV": 0.0, "states_at_fermi_level_with_spin_orbit_per_eV_per_atom": 0.49, "dimensions_of_bonding": 3, "is_polar": false, "nearest_neighbours_Å": {"Pt–Ge": 2.5, "Pd–Ge": 2.55, "La–Ge": 3.3}, "neighbours": {"La": "8 Ge (4 at 3.30 and 4 at 3.36 Å), 4 Pt at 3.36 Å and 4 Pd at 3.37 Å [1 more Ge at 3.83 Å]", "Pd": "4 Ge at 2.55 Å, 4 Pd at 3.12 Å and 4 La at 3.37 Å", "Pt": "5 Ge (1 at 2.50 and 4 at 2.52 Å) and 4 La at 3.36 Å", "Ge1": "4 Pt at 2.52 Å, 4 Ge at 3.12 Å and 4 La at 3.30 Å", "Ge2": "1 Pt at 2.50 Å, 4 Pd at 2.55 Å and 4 La at 3.36 Å [1 more La at 3.83 Å]"}, "shortest_distances_of_other_pairs_Å": {"Pt–Pt": 3.95}, "lowest_mixture_of_other_formulas": [{"formula": "La3Pd4Pt2Ge6", "space_group": "P4mm", "share_of_atoms": 0.6, "formation_energy_eV_per_atom": -0.954, "structure_is_from": "the Materials Project"}, {"formula": "La2PdPt3Ge4", "space_group": "P-4m2", "share_of_atoms": 0.4, "formation_energy_eV_per_atom": -1.019, "structure_is_from": "Alexandria"}], "energy_above_that_mixture_meV_per_atom": -11}, "notes_on_the_results": {"notes": ["The relaxed crystal is itself among the listed phases, one from OQMD.", "No lower state came from starting with parallel or opposed spins."]}, "run_times": {"relaxation_and_ground_state": ["The learned potential PET-MAD, first guess at the structure, which DFT may not use (10 atoms): 9 s on 4 vCPUs (AMD EPYC).", "r²SCAN single point, 9 runs (10 atoms): from 10 s (192 k-points, light settings) to 34 s (192 k-points, spin-polarised, light settings) on 4 vCPUs (Intel Xeon), summing to 2.5 min.", "r²SCAN single point, 3 runs (20 atoms, spin-polarised, light settings): from 12 s (98 k-points) to 62 s (100 k-points) on 16 vCPUs (Intel Xeon), summing to 1.7 min.", "r²SCAN relaxation (10 atoms, 196 k-points, 5 steps): 20 s on 4 vCPUs (Intel Xeon).", "r²SCAN single point with band energies (10 atoms, 256 k-points, bands at 126 k-points): 11 s on 16 vCPUs (Intel Xeon).", "r²SCAN single point with density of states (10 atoms, 147 k-points, 1,176-point k-mesh for the density of states): 10 s on 16 vCPUs (Intel Xeon).", "r²SCAN+SOC single point with density of states (10 atoms, 147 k-points, 1,176-point k-mesh for the density of states): 33 s on 16 vCPUs (Intel Xeon).", "Together these used 54 vCPU-minutes."]}}